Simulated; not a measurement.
{"formula": "Pb3SnTe4", "space_group": "Pm-3m", "property": "thermal expansion", "method": {"name": "harmonic phonons by finite displacements in r²SCAN+rVV10", "program": "Our DFT code for the forces and phonopy 4.13 for the interpolation, with our own scripts for the force constants and sums", "known_error": "In our tests of r²SCAN, 11 of 136 crystals with a measured structure had an imaginary mode, and in 7 crystals whose lowest mode was at 20i to 73i cm⁻¹, VASP's lay within 9 cm⁻¹ of it."}, "notes": ["The vibrations are calculated without spin–orbit coupling, which can shift them with such heavy atoms.", "The remaining notes are on the crystal's structure and ground state.", "Without spin–orbit coupling, the gap in r²SCAN+rVV10 of a compound of Pb, Bi or Po can be far wider than the real one, as it is in PbTe and Bi₂Te₃.", "With spin–orbit coupling a gap in r²SCAN+rVV10 is usually too narrow, so it needn't be nearer the real one than the gap without."], "caution": "Some of these results are doubtful; see the notes after them.", "values": {"mean_linear_expansion_at_300_K_1e-6_per_K": null}, "structure": {"cell": {"a": 6.454}, "sites": [["Pb", "3c", 0, 0.5, 0.5], ["Sn", "1a", 0, 0, 0], ["Te", "1b", 0.5, 0.5, 0.5], ["Te", "3d", 0.5, 0, 0]], "relaxed_in": "r²SCAN+rVV10", "starting_structure": "an ordered model of a disordered alloy, made by putting other elements into a structure from the Materials Project or the Crystallography Open Database and relaxing it with the learned potential PET-OMat"}, "ground_state": {"method": "r²SCAN+rVV10", "program": "our DFT code", "energy_above_hull_meV_per_atom": 5, "magnetic_order": "none"}, "notes_on_the_results": {"notes": ["No expansion was calculated, since the quasi-harmonic approximation needs every phonon to be real.", "With so small a gap the electrons are smeared by 0.15 eV, as a metal's are, which can put some of them across it.", "There are imaginary modes at 2 of the 4 wavevectors that were calculated. The lowest calculated mode is 43i cm⁻¹ at Γ. It has 58% of its kinetic energy on Sn and 40% on Te. Sn moves furthest. So the crystal would distort at 0 K, unless zero-point motion prevents it. Heat can make such a structure stable, which harmonic phonons can't show."]}, "run_times": {"this_property": ["Our DFT code, r²SCAN+rVV10 single point (8 atoms, 432 k-points): 15 s on 4 vCPUs (AMD EPYC).", "Our DFT code, r²SCAN+rVV10 single point, 10 runs: from 18 s (8 atoms, 432 k-points) to 67 s (16 atoms, 216 k-points) on 16 vCPUs (AMD EPYC), summing to 7.7 min.", "phonopy, phonon spectrum and thermal properties from given force constants (8 atoms): 2 s on 4 vCPUs (AMD EPYC).", "phonopy, phonon density of states from given force constants (8 atoms): 2 s on 4 vCPUs (AMD EPYC).", "Together these used 2.1 vCPU-hours."]}}